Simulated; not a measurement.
{"formula": "BiCrI6", "space_group": "C2", "property": "electric field gradients and quadrupole couplings", "method": {"name": "r²SCAN+U+rVV10 (U = 1 eV on Cr)", "program": "dft", "known_error": "In our tests on 74 crystals, none a known magnet or with a U, 83 quadrupole couplings lay typically 10% from the measured ones, but small ones can be far off, and in four salts with nearly degenerate d orbitals Fe's Mössbauer splittings were mostly 1.6 to 3 times too large."}, "notes": ["The gradients are for atoms at rest. Vzz is the tensor's principal value of largest size. A coupling is the size of eQVzz/h, for the isotope's tabulated quadrupole moment Q (Stone, IAEA, INDC(NDS)-0833, 2021, and for Bi arXiv:2503.19488). A site's number counts its element's sites in the structure's order. The gradients are calculated with harder PAW data than usual, which can change the gradients at elements other than Bi by about a tenth.", "Spin–orbit coupling is left out, which can move the gradients at and beside Bi and I. In our tests it moved some heavy elements' by next to nothing, and Bi's in Bi₂Se₃ by over half.", "The gradients are those of the magnetic state, whose order, uneven filling of the orbitals or slight distortion can give a site a gradient or an asymmetry that the structure's symmetry forbids. Where it makes a site's atoms differ, the largest is given. An NQR line leaves out the hyperfine field of that order, which would split it.", "The remaining notes are on the crystal's structure and ground state.", "In our tests on five chlorides and bromides, the gap in r²SCAN with a U was up to 1.5 eV too narrow.", "With spin–orbit coupling a gap in r²SCAN+U+rVV10 is usually too narrow, so it needn't be nearer the real one than the gap without.", "r²SCAN+U+rVV10 can choose the wrong magnetic order, or give one to a crystal that really has none."], "structure": {"cell": {"a": 7.299, "b": 12.67, "c": 7.187, "beta": 109.39}, "sites": [["Bi", "2a", 0, 0, 0], ["Cr", "2a", 0, 0.6671, 0], ["I", "4c", 0.2343, 0.817, 0.2489], ["I", "4c", 0.2266, 0.6705, 0.7603], ["I", "4c", 0.2272, 0.5143, 0.2459]], "relaxed_in": "r²SCAN+U+rVV10 (U = 1 eV on Cr)", "starting_structure": "a calculated one from the Open Quantum Materials Database"}, "values": {"sites": {"Bi": {"Vzz_1e21_V_per_m2": 1.62, "asymmetry": 0.08, "Vzz_axis": "towards a neighbouring I", "isotope": "209Bi", "quadrupole_coupling_size_MHz": 16.6, "highest_NQR_line_MHz": 2.76}, "Cr": {"Vzz_1e21_V_per_m2": -0.49, "asymmetry": 0.03, "isotope": "53Cr", "quadrupole_coupling_size_MHz": 1.78, "highest_NQR_line_MHz": 0.888}, "I1": {"Vzz_1e21_V_per_m2": -42.0, "asymmetry": 0.25, "isotope": "127I", "quadrupole_coupling_size_MHz": 699, "highest_NQR_line_MHz": 207}, "I2": {"Vzz_1e21_V_per_m2": -43.6, "asymmetry": 0.24, "isotope": "127I", "quadrupole_coupling_size_MHz": 725, "highest_NQR_line_MHz": 215}, "I3": {"Vzz_1e21_V_per_m2": -42.8, "asymmetry": 0.24, "isotope": "127I", "quadrupole_coupling_size_MHz": 711, "highest_NQR_line_MHz": 211}}}, "ground_state": {"method": "r²SCAN+U+rVV10", "program": "dft", "energy_above_hull_meV_per_atom": 24, "magnetic_order": "ferromagnetic"}, "notes_on_the_results": {"notes": ["By Löwdin's projections, Bi's p orbital along the axis of Vzz holds 0.77 electrons, and the two across it 0.78 each on average. These counts move charge from anions to cations, so they compare only between sites with like neighbours, and to about 0.03 electron. In our tests an imbalance of under 0.2 electron followed the gradient poorly."]}, "run_times": {"this_property": ["r²SCAN+U+rVV10 single point with electric field gradients (8 atoms, 192 k-points, spin-polarised, 800 eV cutoff): 2.8 min on 16 vCPUs (Intel Xeon).", "r²SCAN+U+rVV10 single point (8 atoms, 192 k-points, spin-polarised): 42 s on 16 vCPUs (AMD EPYC).", "Together these used 56 vCPU-minutes."]}}